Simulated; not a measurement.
{"subject": "A step of wet etching: the Si–O bond of Si(OH)₂F–OSiH₃, attacked in water by water, with no further water molecules", "context": "The cluster is a free molecule that stands for one site of SiO₂, with no lattice to hold it. The etchant is met in rinses and every aqueous bath. Clusters and etchants are crossed systematically, so this needn't be a workable etch, and one step's rate isn't a film's etch rate.", "cluster_smiles": "O[Si:1](O)(F)[O:2][SiH3]", "etchant_smiles": "[OH2:3]", "numbered_atoms": "1 is the centre, 2 leaves it, and 3 or an atom like it attacks. Protons on N, O, S and halogens are free to move, so the names are of the starting forms.", "total_charge": 0, "method": {"search": "A learned potential (OrbMol-v2), with a correction for the solvent that we fitted to DFT, searched at random for the complexes, intermediates and saddles, with protons passing directly or by way of the other molecules. It kept only paths on which the named etchant breaks the named bond, though a water may bind the centre too, and which leave the cluster's other bonds whole. So an attack by another of the molecules, on another bond or on a capping group may be faster. Most of that search ran on a quicker network that we taught to copy the potential, which then refined the lowest. All structures are closed shells, so no path by way of radicals, or of the solid's own electrons and holes, was searched.", "structures_and_vibrations": "B3LYP-D4 in PySCF, in a C-PCM continuum of water with SMD's radii (but at least 2 Å for metals), then converged the lowest candidates, followed each saddle downhill to both its ends by relaxations in short steps, and gave the vibrations, by differences of its forces. Its basis is def2-SVP on H to F, and def2-TZVP on heavier atoms without the main groups' f functions, with diffuse functions on N, chalcogens and halogens. Every structure, vibration and energy here is from DFT or beyond. ", "energies": "Final energies are single points by PySCF, in the def2-TZVPD basis with density fitting, in SMD's continuum of water at 25 °C, with SMD18's radii for Br and I and at least 2 Å for each metal. Elements past Kr have def2's scalar-relativistic core potentials, and there is no other relativity, no spin–orbit coupling and no counterpoise correction. The second continuum is C-PCM, with 1.2 times the van der Waals radii (1.32 Å for H, and at least 2.4 Å for metals) and no surface tensions. The values in a vacuum are on the same structures. There most ions with two or more negative charges don't bind their last electrons, which only the basis holds in. CCSD(T) is a composite estimate of its basis limit in a vacuum, with ωB97M-V's solvation energy added: Hartree–Fock in quadruple zeta, MP2's correlation extrapolated from triple and quadruple zeta (both by PySCF), and Psi4's DLPNO-CCSD(T) less its local MP2 in triple zeta, with its normal cut-offs, but for a tight one on pairs and looser ones on triples. The bases are jun-cc-pV(n+d)Z for H, B to F and Al to Cl, cc-pwCVnZ for the d block, and aug-cc-pwCVnZ less its highest diffuse shell for the heavier p block, with core potentials from Cu on. The d block's outer cores and the heavier p block's d shells are correlated, and other cores are frozen. On 14 small reactions of ours, the local approximation was 0.014 eV (0.6% of their mean size) from canonical CCSD(T) on average, and at most 0.04 eV (3%), and bound every complex a little too weakly.", "charges_and_bond_orders": "Charges, Wiberg's bond orders (both in intrinsic atomic orbitals) and frontier levels are ωB97M-V's in SMD. Atoms are numbered by their lines in that point's own structure, and angles are in degrees.", "free_energies": "A free energy adds to each method's energy the zero-point and thermal terms of a rigid rotor and harmonic oscillator, with Grimme's free-rotor entropy for soft modes, at 1 mol/L. Each state is the lowest arrangement that was found for it, with no symmetry number or entropy of conformers, so values are for one bond. Changes of conformer and of hydrogen bonds, the moves of protons away from an intermediate's centre or within the reactants' and products' complexes, and a metal's uptake of water are all taken to be fast.", "barriers_and_rates": "The barrier is the largest rise in free energy along the path, from the separate reactants, their complex, or any intermediate that is reached before that rise's top. B3LYP-D4, with estimated thermal terms, judges which minima off the path are so reached. But where such a minimum seemed deep enough to raise the barrier, and its way in lay within about 30 kJ/mol of that top, ωB97M-V at 25 °C settles it for all methods. Every method's barrier is along the path that is lowest by ωB97M-V, which needn't be its own lowest. Rates are Eyring's, with no tunnelling or recrossing. The continuum is that of pure water at 25 °C at every temperature, which is a rough stand-in for a hot or concentrated bath, and its own entropy is counted in the energy. Bringing molecules together costs a gas's entropy here, so a barrier from the separate reactants probably grows too fast with temperature, by roughly 15 kJ/mol in 100 K, and these rates give no reliable activation energy."}, "known_errors": "These calculations missed their check against measurements, in every method. On 31 measured rates of molecules in water, ωB97M-V's barriers are 13 kJ/mol (17%) off on average, which is over a hundredfold in rate. It orders 49 of 53 clearly different pairs of molecules' rates rightly, but its differences are about as far off as the measured ones are large. Against 19 etch rates of Si, Ge and their compounds, each taken as one site's barrier, it's 27 kJ/mol (30%) off, and orders only 16 of 21 clear pairs rightly, so it doesn't predict selectivities. Its 22 activation energies are 30 kJ/mol (51%) too low on average. No molecule tested an oxidation, fluoride's attack on Si, or any bond of Si or Ge but Si–O, and nothing tested HfO₂, ZrO₂, a low-k film or any III–V compound but AlN. For Si–O bonds, ωB97M-V's barriers are 13 kJ/mol (19%) too high on average for four methylsiloxanes with H₃O⁺ and OH⁻, but 30 (30%) too low against six etch rates of silica. In our own tests, three new searches in place of the one, with an earlier and less thorough way of following them up, moved 102 barriers by 4 kJ/mol (6%) on average, 13 of them by over 10, and by at most 26. Converging and vibrating the structures again in a triple-zeta basis on every atom moved 21 smaller cases' barriers by 1.2 kJ/mol (1.4%) on average, and by at most 4. The forces leave out the grid's response. Adding it, on a finer grid, moved 34 structures' free energies by 0.3 kJ/mol on average (0.4% of a typical barrier), and by at most 3.", "separate_reactants": {"about": "The zero of every level is the cluster alone at 1 mol/L, and the etchant together with its waters at 55.3 mol/L, each in the continuum.", "cluster": {"centre": "Si2", "centre's_charge": 2.03, "centre's_neighbours": [{"atoms": "Si2–O5", "group": "O(Si), which leaves", "length_ang": 1.601, "bond_order": 0.75, "charge": -1.02, "hydrogen_bonds_accepted": 0}, {"atoms": "Si2–O1", "group": "OH", "length_ang": 1.622, "bond_order": 0.77, "charge": -0.91, "hydrogen_bonds_accepted": 0, "angle_from_the_leaving_atom": 113}, {"atoms": "Si2–O3", "group": "OH", "length_ang": 1.62, "bond_order": 0.77, "charge": -0.91, "hydrogen_bonds_accepted": 0, "angle_from_the_leaving_atom": 109}, {"atoms": "Si2–F4", "group": "F", "length_ang": 1.611, "bond_order": 0.62, "charge": -0.59, "hydrogen_bonds_accepted": 0, "angle_from_the_leaving_atom": 107}], "highest_filled_eV": -11.373, "lowest_empty_eV": 0.613, "imaginary_modes_counted_as_real_per_cm": ["38i"]}, "etchant_with_its_waters": {"molecules": "H₂O", "highest_filled_eV": -11.678}}, "mechanism": "associative: the centre takes a new group, and the bond breaks afterwards", "lowest_path_found": [{"point": "the reactants' complex", "molecules": "Si₂H₅O₃F + H₂O", "free_energy_at_25_C_kJ_per_mol": {"ωB97M-V": 5.4, "PBE0-D3(BJ)": 1.7, "r²SCAN-D4": 1.7, "LC-ωPBE-D3(BJ)": 6.0, "CCSD(T)": 6.8, "ωB97M-V in C-PCM": 6.0}, "energy_without_thermal_terms_by_ωB97M-V_kJ_per_mol": -23.7, "centre": "Si2", "centre's_charge": 2.01, "centre's_neighbours": [{"atoms": "Si2–O5", "group": "O(Si), which leaves", "length_ang": 1.612, "bond_order": 0.74, "charge": -1.02, "hydrogen_bonds_accepted": 0}, {"atoms": "Si2–O1", "group": "OH", "length_ang": 1.625, "bond_order": 0.77, "charge": -0.91, "hydrogen_bonds_accepted": 0, "angle_from_the_leaving_atom": 114}, {"atoms": "Si2–O3", "group": "OH", "length_ang": 1.609, "bond_order": 0.81, "charge": -0.94, "hydrogen_bonds_accepted": 0, "angle_from_the_leaving_atom": 114}, {"atoms": "Si2–F4", "group": "F", "length_ang": 1.613, "bond_order": 0.61, "charge": -0.59, "hydrogen_bonds_accepted": 0, "angle_from_the_leaving_atom": 105}]}, {"point": "saddle 1", "what": "Between the two ends of its descents, Si2–O7 forms.", "unstable_mode_per_cm": "139i", "that_mode_mostly_changes": ["Si2–O7"], "free_energy_at_25_C_kJ_per_mol": {"ωB97M-V": 38.9, "PBE0-D3(BJ)": 43.3, "r²SCAN-D4": 38.6, "LC-ωPBE-D3(BJ)": 44.1, "CCSD(T)": 44.7, "ωB97M-V in C-PCM": 39.5}, "energy_without_thermal_terms_by_ωB97M-V_kJ_per_mol": 3.2, "centre": "Si2", "centre's_charge": 1.97, "centre's_neighbours": [{"atoms": "Si2–O5", "group": "O(Si), which leaves", "length_ang": 1.623, "bond_order": 0.72, "charge": -1.02, "hydrogen_bonds_accepted": 0}, {"atoms": "Si2–O1", "group": "OH", "length_ang": 1.641, "bond_order": 0.75, "charge": -0.91, "hydrogen_bonds_accepted": 0, "angle_from_the_leaving_atom": 116}, {"atoms": "Si2–O3", "group": "OH", "length_ang": 1.639, "bond_order": 0.75, "charge": -0.91, "hydrogen_bonds_accepted": 0, "angle_from_the_leaving_atom": 117}, {"atoms": "Si2–F4", "group": "F", "length_ang": 1.651, "bond_order": 0.57, "charge": -0.61, "hydrogen_bonds_accepted": 0, "angle_from_the_leaving_atom": 101}, {"atoms": "Si2–O7", "group": "OH₂", "length_ang": 2.331, "bond_order": 0.18, "charge": -0.72, "hydrogen_bonds_accepted": 0, "angle_from_the_leaving_atom": 80}]}, {"point": "intermediate 1", "what": "an adduct", "molecules": "Si₂H₇O₄F", "free_energy_at_25_C_kJ_per_mol": {"ωB97M-V": 37.4, "PBE0-D3(BJ)": 41.6, "r²SCAN-D4": 36.5, "LC-ωPBE-D3(BJ)": 40.9, "CCSD(T)": 43.5, "ωB97M-V in C-PCM": 40.2}, "energy_without_thermal_terms_by_ωB97M-V_kJ_per_mol": -3.8, "centre": "Si2", "centre's_charge": 1.94, "centre's_neighbours": [{"atoms": "Si2–O5", "group": "O(Si), which leaves", "length_ang": 1.64, "bond_order": 0.69, "charge": -1.03, "hydrogen_bonds_accepted": 0}, {"atoms": "Si2–O1", "group": "OH", "length_ang": 1.651, "bond_order": 0.73, "charge": -0.92, "hydrogen_bonds_accepted": 0, "angle_from_the_leaving_atom": 119}, {"atoms": "Si2–O3", "group": "OH₂", "length_ang": 2.031, "bond_order": 0.3, "charge": -0.68, "hydrogen_bonds_accepted": 0, "angle_from_the_leaving_atom": 84}, {"atoms": "Si2–F4", "group": "F", "length_ang": 1.682, "bond_order": 0.53, "charge": -0.63, "hydrogen_bonds_accepted": 0, "angle_from_the_leaving_atom": 97}, {"atoms": "Si2–O7", "group": "OH", "length_ang": 1.653, "bond_order": 0.73, "charge": -0.92, "hydrogen_bonds_accepted": 0, "angle_from_the_leaving_atom": 117}]}, {"point": "saddle 2", "what": "Between the two ends of its descents, Si2–O5 breaks and H13 moves from O7 to O5.", "unstable_mode_per_cm": "1344i", "that_mode_mostly_changes": ["O5–H13", "O7–H13"], "free_energy_at_25_C_kJ_per_mol": {"ωB97M-V": 125.7, "PBE0-D3(BJ)": 121.8, "r²SCAN-D4": 116.4, "LC-ωPBE-D3(BJ)": 124.3, "CCSD(T)": 135.9, "ωB97M-V in C-PCM": 125.2}, "energy_without_thermal_terms_by_ωB97M-V_kJ_per_mol": 92.8, "centre": "Si2", "centre's_charge": 1.96, "centre's_neighbours": [{"atoms": "Si2–O5", "group": "O(Si), which leaves", "length_ang": 1.89, "bond_order": 0.4, "charge": -0.96, "hydrogen_bonds_accepted": 0}, {"atoms": "Si2–O1", "group": "OH", "length_ang": 1.647, "bond_order": 0.74, "charge": -0.9, "hydrogen_bonds_accepted": 0, "angle_from_the_leaving_atom": 90}, {"atoms": "Si2–O3", "group": "OH", "length_ang": 1.646, "bond_order": 0.75, "charge": -0.91, "hydrogen_bonds_accepted": 0, "angle_from_the_leaving_atom": 93}, {"atoms": "Si2–F4", "group": "F", "length_ang": 1.66, "bond_order": 0.55, "charge": -0.63, "hydrogen_bonds_accepted": 0, "angle_from_the_leaving_atom": 166}, {"atoms": "Si2–O7", "group": "OH₂", "length_ang": 1.756, "bond_order": 0.53, "charge": -0.78, "hydrogen_bonds_accepted": 0, "angle_from_the_leaving_atom": 73}], "other_changing_bonds": [{"atoms": "O5–H13", "length_ang": 1.247, "bond_order": 0.37}, {"atoms": "O7–H13", "length_ang": 1.193, "bond_order": 0.42}]}, {"point": "the products' complex", "molecules": "SiH₃O₃F + SiH₄O", "free_energy_at_25_C_kJ_per_mol": {"ωB97M-V": 25.9, "PBE0-D3(BJ)": 23.4, "r²SCAN-D4": 22.5, "LC-ωPBE-D3(BJ)": 27.5, "CCSD(T)": 28.4, "ωB97M-V in C-PCM": 25.2}, "energy_without_thermal_terms_by_ωB97M-V_kJ_per_mol": -2.7, "centre": "Si2", "centre's_charge": 2.01, "centre's_neighbours": [{"atoms": "Si2–O5", "group": "OH(Si), which leaves", "length_ang": 3.66, "bond_order": 0, "charge": -0.88, "hydrogen_bonds_accepted": 1}, {"atoms": "Si2–O1", "group": "OH", "length_ang": 1.627, "bond_order": 0.76, "charge": -0.91, "hydrogen_bonds_accepted": 0}, {"atoms": "Si2–O3", "group": "OH", "length_ang": 1.625, "bond_order": 0.77, "charge": -0.91, "hydrogen_bonds_accepted": 0}, {"atoms": "Si2–F4", "group": "F", "length_ang": 1.61, "bond_order": 0.61, "charge": -0.59, "hydrogen_bonds_accepted": 0}, {"atoms": "Si2–O7", "group": "OH", "length_ang": 1.612, "bond_order": 0.8, "charge": -0.94, "hydrogen_bonds_accepted": 0}], "imaginary_modes_counted_as_real_per_cm": ["15i"]}], "barrier": {"at_25_C_kJ_per_mol": {"ωB97M-V": 125.7, "PBE0-D3(BJ)": 121.8, "r²SCAN-D4": 116.4, "LC-ωPBE-D3(BJ)": 124.3, "CCSD(T)": 135.9, "ωB97M-V in C-PCM": 125.2}, "range_over_the_methods_kJ_per_mol": 19.5, "that_range_as_percent_of_ωB97M-V's_barrier": 16, "by_ωB97M-V_it_runs": "from the separate reactants to saddle 2", "its_parts_by_ωB97M-V_kJ_per_mol": {"energy_in_a_vacuum": 87.8, "the_continuum": 5.0, "zero_point_energy": 3.5, "thermal_enthalpy": -5.7, "minus_T_times_entropy": 35.1}, "the_same_rise_by_the_structures'_B3LYP-D4_kJ_per_mol": 135.9}, "rates": [{"celsius": 25, "barrier_by_ωB97M-V_kJ_per_mol": 125.7, "log10_of_the_rate_per_second_in_pure_water": {"ωB97M-V": -9.2, "PBE0-D3(BJ)": -8.5, "r²SCAN-D4": -7.6, "LC-ωPBE-D3(BJ)": -9.0, "CCSD(T)": -11.0, "ωB97M-V in C-PCM": -9.1}}, {"celsius": 80, "barrier_by_ωB97M-V_kJ_per_mol": 131.9, "log10_of_the_rate_per_second_in_pure_water": {"ωB97M-V": -6.6, "PBE0-D3(BJ)": -6.1, "r²SCAN-D4": -5.3, "LC-ωPBE-D3(BJ)": -6.4, "CCSD(T)": -8.1, "ωB97M-V in C-PCM": -6.6}}, {"celsius": 160, "barrier_by_ωB97M-V_kJ_per_mol": 140.7, "log10_of_the_rate_per_second_in_pure_water": {"ωB97M-V": -4.0, "PBE0-D3(BJ)": -3.5, "r²SCAN-D4": -2.9, "LC-ωPBE-D3(BJ)": -3.8, "CCSD(T)": -5.2, "ωB97M-V in C-PCM": -4.0}}], "another_path": {"mechanism": "associative: the centre takes a new group, and the bond breaks afterwards", "points": ["the reactants' complex", {"point": "saddle 3", "what": "Between the two ends of its descents, Si2–O7 forms and H14 moves from O7 to O5.", "unstable_mode_per_cm": "1172i", "that_mode_mostly_changes": ["O7–H14", "O5–H14"], "free_energy_at_25_C_kJ_per_mol": {"ωB97M-V": 127.5, "PBE0-D3(BJ)": 124.2, "r²SCAN-D4": 119.1, "LC-ωPBE-D3(BJ)": 126.5, "CCSD(T)": 136.9, "ωB97M-V in C-PCM": 127.1}, "energy_without_thermal_terms_by_ωB97M-V_kJ_per_mol": 93.9, "centre": "Si2", "centre's_charge": 1.95, "centre's_neighbours": [{"atoms": "Si2–O5", "group": "OH(Si), which leaves", "length_ang": 1.776, "bond_order": 0.49, "charge": -0.9, "hydrogen_bonds_accepted": 0}, {"atoms": "Si2–O1", "group": "OH", "length_ang": 1.648, "bond_order": 0.74, "charge": -0.91, "hydrogen_bonds_accepted": 0, "angle_from_the_leaving_atom": 117}, {"atoms": "Si2–O3", "group": "OH", "length_ang": 1.651, "bond_order": 0.74, "charge": -0.91, "hydrogen_bonds_accepted": 0, "angle_from_the_leaving_atom": 120}, {"atoms": "Si2–F4", "group": "F", "length_ang": 1.672, "bond_order": 0.53, "charge": -0.62, "hydrogen_bonds_accepted": 0, "angle_from_the_leaving_atom": 89}, {"atoms": "Si2–O7", "group": "OH", "length_ang": 1.836, "bond_order": 0.46, "charge": -0.86, "hydrogen_bonds_accepted": 0, "angle_from_the_leaving_atom": 75}], "other_changing_bonds": [{"atoms": "O5–H14", "length_ang": 1.135, "bond_order": 0.47}, {"atoms": "O7–H14", "length_ang": 1.337, "bond_order": 0.31}]}, {"point": "intermediate 2", "what": "an adduct", "molecules": "Si₂H₇O₄F", "free_energy_at_25_C_kJ_per_mol": {"ωB97M-V": 56.1, "PBE0-D3(BJ)": 61.1, "r²SCAN-D4": 57.6, "LC-ωPBE-D3(BJ)": 59.2, "CCSD(T)": 63.4, "ωB97M-V in C-PCM": 56.9}, "energy_without_thermal_terms_by_ωB97M-V_kJ_per_mol": 16.9, "centre": "Si2", "centre's_charge": 1.94, "centre's_neighbours": [{"atoms": "Si2–O5", "group": "OH(Si), which leaves", "length_ang": 1.994, "bond_order": 0.3, "charge": -0.82, "hydrogen_bonds_accepted": 0}, {"atoms": "Si2–O1", "group": "OH", "length_ang": 1.656, "bond_order": 0.72, "charge": -0.92, "hydrogen_bonds_accepted": 0, "angle_from_the_leaving_atom": 85}, {"atoms": "Si2–O3", "group": "OH", "length_ang": 1.655, "bond_order": 0.71, "charge": -0.9, "hydrogen_bonds_accepted": 0, "angle_from_the_leaving_atom": 81}, {"atoms": "Si2–F4", "group": "F", "length_ang": 1.68, "bond_order": 0.54, "charge": -0.63, "hydrogen_bonds_accepted": 0, "angle_from_the_leaving_atom": 177}, {"atoms": "Si2–O7", "group": "OH", "length_ang": 1.655, "bond_order": 0.72, "charge": -0.92, "hydrogen_bonds_accepted": 0, "angle_from_the_leaving_atom": 85}]}, {"point": "saddle 4", "what": "Between the two ends of its descents, Si2–O5 breaks.", "unstable_mode_per_cm": "134i", "that_mode_mostly_changes": ["Si2–O5"], "free_energy_at_25_C_kJ_per_mol": {"ωB97M-V": 57.6, "PBE0-D3(BJ)": 63.1, "r²SCAN-D4": 58.7, "LC-ωPBE-D3(BJ)": 63.0, "CCSD(T)": 65.2, "ωB97M-V in C-PCM": 57.8}, "energy_without_thermal_terms_by_ωB97M-V_kJ_per_mol": 21.4, "centre": "Si2", "centre's_charge": 1.97, "centre's_neighbours": [{"atoms": "Si2–O5", "group": "OH(Si), which leaves", "length_ang": 2.3, "bond_order": 0.18, "charge": -0.85, "hydrogen_bonds_accepted": 0}, {"atoms": "Si2–O1", "group": "OH", "length_ang": 1.641, "bond_order": 0.73, "charge": -0.9, "hydrogen_bonds_accepted": 0, "angle_from_the_leaving_atom": 77}, {"atoms": "Si2–O3", "group": "OH", "length_ang": 1.642, "bond_order": 0.74, "charge": -0.91, "hydrogen_bonds_accepted": 0, "angle_from_the_leaving_atom": 81}, {"atoms": "Si2–F4", "group": "F", "length_ang": 1.648, "bond_order": 0.58, "charge": -0.61, "hydrogen_bonds_accepted": 0, "angle_from_the_leaving_atom": 178}, {"atoms": "Si2–O7", "group": "OH", "length_ang": 1.64, "bond_order": 0.74, "charge": -0.91, "hydrogen_bonds_accepted": 0, "angle_from_the_leaving_atom": 80}]}, "the products' complex"], "barrier_at_25_C_kJ_per_mol": {"ωB97M-V": 127.5, "PBE0-D3(BJ)": 124.2, "r²SCAN-D4": 119.1, "LC-ωPBE-D3(BJ)": 126.5, "CCSD(T)": 136.9, "ωB97M-V in C-PCM": 127.1}}, "net_reaction": {"about": "That bond's reaction with the neutral reagent, between separate molecules in the continuum with no explicit water, each at 1 mol/L but for water, which is pure. Against eight measured equilibria, ωB97M-V's net reactions are 28 kJ/mol (109%) too favourable for the four in which HF replaces a borate's OH, and 6 (47%) off on average for the rest.", "smiles": "O + O[Si](O)(F)O[SiH3] >> O[SiH3] + O[Si](O)(O)F", "free_energy_at_25_C_kJ_per_mol": {"ωB97M-V": 3.5, "PBE0-D3(BJ)": 3.8, "r²SCAN-D4": 2.5, "LC-ωPBE-D3(BJ)": 5.3, "CCSD(T)": 6.0, "ωB97M-V in C-PCM": 4.3}, "energy_without_thermal_terms_by_ωB97M-V_kJ_per_mol": 18.3}, "other_saddles_or_held_points": {"about": "These are the structures' own B3LYP-D4 energies, with no thermal terms, above the reactants' complex. None is on the paths above.", "list": [{"between": ["intermediate 2", "intermediate 1"], "is_a_saddle": true, "energy_kJ_per_mol": 131.7, "changing_bonds_ang": ["O–H 1.24", "O–H 1.20"]}]}, "starts_in_the_search": 14918, "series": ["Si–OSiH₃, with OH or F on the centre, in which what changes is the number of F groups on the centre", "Si(OH)₂F–OSiH₃ with each etchant"], "structures_ang": {"the separate cluster": ["O -0.941 -0.602 2.108", "Si -0.196 0.343 1.020", "O 1.367 0.497 1.417", "F -0.907 1.789 1.046", "O -0.298 -0.211 -0.478", "Si 0.208 -0.415 -2.037", "H -1.900 -0.738 2.070", "H 1.624 0.772 2.311", "H -0.472 0.583 -2.893", "H -0.159 -1.785 -2.459", "H 1.676 -0.231 -2.105"], "the reactants' complex": ["O -2.293 0.653 -1.550", "Si -1.047 -0.244 -1.019", "O -1.540 -0.925 0.352", "F -0.740 -1.377 -2.127", "O 0.332 0.580 -0.887", "Si 1.386 1.541 -0.058", "O 0.246 -1.806 2.110", "H -2.231 1.107 -2.403", "H -0.868 -1.277 1.003", "H 0.824 2.907 0.054", "H 2.658 1.573 -0.813", "H 1.608 0.974 1.294", "H 0.739 -2.581 1.794", "H 0.925 -1.125 2.250"], "saddle 1": ["O -0.303 1.633 1.193", "Si -0.284 0.753 -0.191", "O -1.550 0.915 -1.219", "F 0.887 1.558 -1.032", "O 0.381 -0.725 -0.086", "Si 1.759 -1.577 -0.398", "O -1.977 -0.364 0.958", "H 0.332 2.365 1.227", "H -1.377 1.457 -2.005", "H 1.980 -1.664 -1.862", "H 1.579 -2.934 0.165", "H 2.922 -0.916 0.240", "H -2.702 0.228 1.216", "H -1.649 -0.730 1.795"], "intermediate 1": ["O -1.404 0.519 -1.582", "Si -0.330 0.605 -0.331", "O -1.985 0.158 0.757", "F 1.020 0.957 -1.271", "O 0.252 -0.783 0.321", "Si 1.639 -1.673 0.285", "O -0.263 1.968 0.602", "H -1.024 0.727 -2.449", "H -1.815 0.009 1.703", "H 1.915 -2.154 -1.090", "H 1.439 -2.832 1.185", "H 2.788 -0.867 0.765", "H 0.476 2.559 0.391", "H -2.710 0.805 0.714"], "saddle 2": ["O 0.973 -0.963 -1.106", "Si 0.705 -0.765 0.507", "O 1.623 0.261 1.410", "F 1.507 -2.121 1.028", "O -0.572 0.577 0.127", "Si -0.956 1.498 -1.202", "O -0.831 -1.337 1.137", "H 1.579 -1.679 -1.348", "H 1.353 1.190 1.388", "H 0.278 2.149 -1.697", "H -1.555 0.664 -2.271", "H -1.935 2.523 -0.770", "H -1.219 -0.267 0.778", "H -0.949 -1.730 2.019"], "the products' complex": ["O -0.384 -1.373 -0.904", "Si -0.348 0.000 -1.776", "O -0.142 -0.197 -3.376", "F -1.799 0.693 -1.701", "O 1.074 0.767 1.508", "Si -0.168 0.171 2.458", "O 0.777 0.970 -1.149", "H -1.033 -2.064 -1.103", "H 0.680 -0.590 -3.708", "H -0.022 -1.290 2.655", "H -1.396 0.482 1.698", "H -0.176 0.851 3.775", "H 0.942 0.937 -0.171", "H 1.994 0.643 1.794"], "saddle 3": ["O -0.012 0.190 2.290", "Si 0.587 0.240 0.756", "O 2.107 0.792 0.426", "F 0.983 -1.384 0.754", "O -0.558 -0.054 -0.568", "Si -1.157 -1.360 -1.466", "O -0.145 1.883 0.383", "H -0.396 1.020 2.609", "H 2.807 0.121 0.426", "H -0.031 -1.970 -2.201", "H -2.154 -0.777 -2.384", "H -1.772 -2.321 -0.529", "H 0.457 2.549 0.015", "H -0.716 1.069 -0.511"], "intermediate 2": ["O 0.343 1.190 -1.600", "Si 0.260 -0.354 -1.008", "O -1.144 -0.867 -0.298", "F 0.004 -1.111 -2.486", "O 0.488 0.503 0.778", "Si -0.677 0.618 2.020", "O 1.683 -1.118 -0.647", "H 0.289 1.247 -2.566", "H -1.748 -1.375 -0.858", "H -1.888 1.269 1.491", "H -0.024 1.473 3.037", "H -0.950 -0.722 2.569", "H 2.019 -1.691 -1.353", "H 1.346 0.939 0.920"], "saddle 4": ["O 0.878 -0.720 0.970", "Si -0.742 -0.464 0.908", "O -1.246 1.098 0.965", "F -1.196 -0.979 2.407", "O -0.038 0.232 -1.168", "Si 1.527 0.750 -1.496", "O -1.607 -1.482 -0.044", "H 1.246 -0.960 1.835", "H -1.727 1.348 1.769", "H 2.421 -0.423 -1.566", "H 1.481 1.436 -2.810", "H 1.979 1.694 -0.452", "H -2.220 -2.070 0.425", "H -0.756 0.539 -1.743"]}, "run_times": ["search by a learned potential (OrbMol-v2) plus a model of solvation, 2 runs (11 to 14 atoms): 97 to 703 s each on 16 vCPUs (AMD EPYC).", "convergence of saddles, with the descents to their ends, by B3LYP-D4 in C-PCM water, in PySCF, 5 runs (14 atoms): 243 to 372 s each on 4 vCPUs (AMD EPYC, Intel Xeon).", "relaxation of the lowest candidates by B3LYP-D4 in C-PCM water, in PySCF, 8 runs (3 to 14 atoms): 17 to 299 s each on 4 vCPUs (AMD EPYC, Intel Xeon).", "vibrations by B3LYP-D4 in C-PCM water, in PySCF, 8 runs (14 atoms): 96 to 179 s each on 16 vCPUs (AMD EPYC, Intel Xeon).", "def2-TZVPD single points in PySCF, in four functionals in SMD water, and in ωB97M-V also in C-PCM and a vacuum, 13 runs (3 to 14 atoms): 18 to 312 s each on 4 vCPUs (AMD EPYC, Intel Xeon).", "vibrations by B3LYP-D4 in C-PCM water, in PySCF, 4 runs (3 to 11 atoms): 7 to 245 s each on 4 vCPUs (AMD EPYC).", "search by a learned potential (OrbMol-v2) plus a model of solvation, 3 runs (3 to 8 atoms): 10 to 142 s each on 4 vCPUs (AMD EPYC)."]}